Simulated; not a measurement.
{"what": "Decomposition of Al(CH2CHCH2)(N(CH3)2)2 in the gas", "formula": "AlC7H17N2", "abbreviations": {"CH2CHCH2": "allyl"}, "about": "The first step by which one uncharged molecule falls into two, in the gas, which competes with atomic layer deposition. Routes of several steps, chains of radicals, reactions between molecules and those on surfaces weren't searched, and any of them can be far faster. The molecule is a precursor, a co-reactant or a possible by-product of a cycle that deposits a conductor, and may never have been made. Formulas show which atoms are joined, and no multiple bonds.", "method": {"program": "The DFT code, in Gaussian basis sets, with all electrons and scalar relativity (X2C), but for the values that are marked as in plane waves.", "search": "The learned potential OrbMol-v2 searched each species' shapes, conformers and spins. It also ranked the breaking of every bond outside a ring, and the usual eliminations, in which an atom or group moves through a ring of up to six to another that then leaves. It sought the saddles of up to six with low products. DFT followed the loss of each ligand from a metal, and what the potential found likeliest of the rest. Retro-ene steps, those that break two bonds of a ring, and most within one alkyl group weren't searched.", "structures": "The lowest few forms of each low spin, and the saddles, were relaxed in PBE0-D3(BJ), which also gave the harmonic vibrations. That used x2c-TZVPPall on C and H, and the energies' basis on other atoms.", "energies": "Single points on those structures, each with a search for lower electronic states, in x2c-TZVPPall (quadruple zeta from K on) with added diffuse functions, and with no counterpoise correction. Open shells are unrestricted, and so is a singlet where that lowers it. Each species has the spin that is lowest in ωB97M-V, which is the main method, and a saddle has the molecule's. ωB97M(2) is a double hybrid, which can fail badly for a partly filled d shell.", "CCSD(T)": "On restricted Hartree–Fock orbitals, in x2c-TZVPPall, plus MP2's change on going to x2c-QZVPPall with added diffuse functions. Hf to Hg instead have cc-pwCVTZ-PP and cc-pwCVQZ-PP, with core potentials. The valence is correlated, with any shells just under it. It isn't extrapolated to a complete basis.", "plane_waves": "Four functionals that are used on metals' surfaces are shown for comparison, and enter no rate. They are PAW single points on the same structures and spins, with 10 Å or more between periodic images, and cutoffs centred on 510 or 570 eV. RPBE has no dispersion, and optB88-vdW is close kin to rev-vdW-DF2, so their agreement shows little.", "thermal_terms": "An ideal gas of rigid rotors with unscaled harmonic vibrations, in one conformer. The entropy of modes under about 100 cm⁻¹ is damped by Grimme's formula. All the methods share these terms, and the spin–orbit shift.", "charges_and_bond_orders": "Intrinsic charges come from the DFT code's own form of intrinsic atomic orbitals, and bond orders are Wiberg–Mayer indices in similar orbitals.", "rates": "A channel with a saddle has transition-state theory's rate, with no tunnelling. One without is a rough ceiling, as no path was calculated: the equilibrium constant, times the rate at which its products would rejoin at every collision of hard spheres 5 Å across. That ceiling and kT/h cap every channel. A barrier to rejoining, a change of spin or the need to line up can make the real rate lower by powers of ten. Each is then slowed to 100 Pa of N2 by Lindemann and Hinshelwood's formula, with strong collisions and harmonic states. They're forward rates alone, and an error of 10 kJ/mol changes one 8-fold at 300 °C. The shared entropies' error can be tenfold too, and isn't in the spread."}, "check_against_measurements": "A check on 9 measured activation energies (of β-hydride elimination from alkyls of B, Al and Ga, and of the decay of SiH4, Si2H6 and GeH4) missed its marks, as only 5 gave a saddle in PBE0. With ωB97M-V added for such saddles, 9 of the same cases give one, and ωB97M-V is off by a mean of 10 kJ/mol (6.3%), and most on Si2H6, whose saddle lies under its products. Its changes between like molecules are 83% off, and too few are clear for a verdict. On 36 measured main-group bond enthalpies (nearly all to H, halogens or alkyls, and none of them to Ga or In), ωB97M-V is off by a mean of 10 kJ/mol (3.1%), and passes the marks that were set beforehand. Those had too few cases like this molecule's fastest channel to check it. Against 5 measured rates of silanes' and aluminium alkyls' eliminations at high pressure, the rates were off by a mean factor of 18.1 in ωB97M-V, 19.8 in PBE0-D3(BJ) and 86.0 in r²SCAN-D4. As free-energy barriers, in ωB97M-V, 8 differences between them of over 0.2 eV (0.68 on average) were 29% off, and 100% had the right sign. So ωB97M-V missed our pass mark (tenfold, with differences under 50% off and 85% right in sign). No transition metal's rate was checked, nor the slowing at low pressure.", "searched": {"starts_of_the_molecule": 44, "channels_ranked_by_the_learned_potential": 14, "saddles_sought": 6, "saddles_that_it_found": 6}, "doubts": ["Some of these results are doubtful; see the notes after them."], "channels": [{"reaction": "Al(CH2CHCH2)(N(CH3)2)2 → Al(CH2CHCH)(N(CH3)2) + HN(CH3)2", "how": "H moves from C to N through a ring of 4 atoms, and the bond between that N and Al breaks", "products_less_the_molecule": {"enthalpy_at_298_K_kJ_per_mol": {"ωB97M-V": 162.8, "PBE0-D3(BJ)": 163.9, "r²SCAN-D4": 168.3, "ωB97M(2)": 162.5, "CCSD(T)": 166.2}, "agreement": "They agree on its sign, and span 6 kJ/mol, or 4% of ωB97M-V's.", "the_same_in_plane_waves": {"rev-vdW-DF2": 161.4, "r²SCAN+rVV10": 169.5, "optB88-vdW": 168.5, "RPBE": 127.2}, "PBE0-D3(BJ)_entropy_at_298_K_and_1_bar_J_per_mol_K": 154}, "saddle": {"notes": "It's the lowest of 24 tries with the learned potential, refined in PBE0-D3(BJ). It was followed downhill to both sides in PBE0-D3(BJ). In ωB97M-V's enthalpy it lies below the separate products.", "over_the_molecule": {"enthalpy_at_298_K_kJ_per_mol": {"ωB97M-V": 153.2, "PBE0-D3(BJ)": 140.0, "r²SCAN-D4": 138.4, "ωB97M(2)": 154.8, "CCSD(T)": 154.9}, "agreement": "They agree on its sign, and span 16 kJ/mol, or 11% of ωB97M-V's.", "the_same_in_plane_waves": {"rev-vdW-DF2": 137.1, "r²SCAN+rVV10": 137.1, "optB88-vdW": 143.6, "RPBE": 144.3}, "PBE0-D3(BJ)_entropy_at_298_K_and_1_bar_J_per_mol_K": -19}, "in_PBE0-D3(BJ)": {"imaginary_wavenumber_cm⁻¹": 1357, "breaking": [{"bond": "C–H", "length_Å": 1.466, "PBE0_order": 0.38}, {"bond": "Al–N", "length_Å": 1.923, "PBE0_order": 0.52}], "forming": [{"bond": "N–H", "length_Å": 1.307, "PBE0_order": 0.41}], "atoms_Å": "Al 0.000 0.000 0.000; C -0.992 -1.499 1.175; H -1.297 -1.284 -0.243; H -1.806 -1.819 1.820; C 0.276 -1.848 1.469; H 0.541 -2.436 2.353; C 1.358 -1.303 0.561; H 1.732 -2.058 -0.136; H 2.220 -0.937 1.123; C 0.903 2.283 1.339; H 0.310 2.736 2.147; H 1.513 1.494 1.785; H 1.589 3.058 0.968; N 0.073 1.760 0.283; C -0.720 2.788 -0.335; H -0.087 3.591 -0.740; H -1.420 3.260 0.373; H -1.307 2.391 -1.163; C -0.616 -1.434 -2.496; H -0.359 -0.791 -3.345; H 0.288 -1.960 -2.185; H -1.342 -2.177 -2.846; N -1.151 -0.669 -1.387; C -2.412 -0.029 -1.703; H -3.135 -0.758 -2.087; H -2.299 0.757 -2.458; H -2.833 0.426 -0.803"}}, "forward_rate_at_300_°C": {"log10_per_s_in_100_Pa_of_N2": {"ωB97M-V": -1.7, "PBE0-D3(BJ)": -0.5, "r²SCAN-D4": -0.4, "ωB97M(2)": -1.9, "CCSD(T)": -1.9}, "in_ωB97M-V": {"at_high_pressure": {"log10_per_s": -1.7, "Arrhenius_energy_kJ_per_mol": 160, "log10_of_the_prefactor_per_s": 12.9}, "log10_of_the_share_of_10_Pa_of_this_reactant_that_this_step_alone_would_split_at_equilibrium": -1.3}}}, {"reaction": "Al(CH2CHCH2)(N(CH3)2)2 → AlH(CH2CHCH2)(N(CH3)2) + CH3NCH2", "how": "H moves from C to Al through a ring of 4 atoms, and the bond between that Al and N breaks", "products_less_the_molecule": {"enthalpy_at_298_K_kJ_per_mol": {"ωB97M-V": 166.6, "PBE0-D3(BJ)": 174.4, "r²SCAN-D4": 168.0, "ωB97M(2)": 166.3, "CCSD(T)": 165.9}, "agreement": "They agree on its sign, and span 8 kJ/mol, or 5% of ωB97M-V's.", "the_same_in_plane_waves": {"rev-vdW-DF2": 153.5, "r²SCAN+rVV10": 169.8, "optB88-vdW": 154.5, "RPBE": 121.6}, "PBE0-D3(BJ)_entropy_at_298_K_and_1_bar_J_per_mol_K": 172}, "saddle": {"notes": "It's the lowest of 32 tries with the learned potential, refined in PBE0-D3(BJ). Only the potential's own saddle, which lies close by, was followed downhill to both sides.", "over_the_molecule": {"enthalpy_at_298_K_kJ_per_mol": {"ωB97M-V": 169.7, "PBE0-D3(BJ)": 162.7, "r²SCAN-D4": 153.7, "ωB97M(2)": 173.6, "CCSD(T)": 173.2}, "agreement": "They agree on its sign, and span 20 kJ/mol, or 12% of ωB97M-V's.", "the_same_in_plane_waves": {"rev-vdW-DF2": 147.9, "r²SCAN+rVV10": 153.1, "optB88-vdW": 148.5, "RPBE": 150.6}, "PBE0-D3(BJ)_entropy_at_298_K_and_1_bar_J_per_mol_K": -4}, "in_PBE0-D3(BJ)": {"imaginary_wavenumber_cm⁻¹": 535, "breaking": [{"bond": "C–H", "length_Å": 1.741, "PBE0_order": 0.27}, {"bond": "Al–N", "length_Å": 1.999, "PBE0_order": 0.42}], "forming": [{"bond": "Al–H", "length_Å": 1.707, "PBE0_order": 0.5}], "atoms_Å": "Al 0.000 0.000 0.000; C -3.540 -1.092 -0.690; H -3.279 -2.139 -0.802; H -4.396 -0.734 -1.249; C -2.848 -0.283 0.110; H -3.162 0.757 0.178; C -1.639 -0.638 0.888; H -1.552 -1.721 1.019; H -1.670 -0.186 1.885; C -0.484 0.867 -2.016; H -1.430 0.337 -2.107; H 0.227 -0.656 -1.560; H 0.106 0.958 -2.930; N -0.335 1.697 -1.002; C 0.782 2.624 -1.070; H 0.445 3.608 -0.738; H 1.170 2.719 -2.090; H 1.599 2.312 -0.413; C 2.856 -0.221 0.185; H 2.710 -0.632 -0.817; H 3.448 -0.949 0.759; H 3.479 0.683 0.084; N 1.593 0.047 0.814; C 1.739 0.536 2.160; H 2.286 -0.178 2.794; H 2.289 1.490 2.205; H 0.765 0.701 2.628"}}, "forward_rate_at_300_°C": {"log10_per_s_in_100_Pa_of_N2": {"ωB97M-V": -2.7, "PBE0-D3(BJ)": -2.1, "r²SCAN-D4": -1.2, "ωB97M(2)": -3.1, "CCSD(T)": -3.0}, "in_ωB97M-V": {"at_high_pressure": {"log10_per_s": -2.7, "Arrhenius_energy_kJ_per_mol": 173, "log10_of_the_prefactor_per_s": 13.1}, "log10_of_the_share_of_10_Pa_of_this_reactant_that_this_step_alone_would_split_at_equilibrium": -1.0}}}, {"reaction": "Al(CH2CHCH2)(N(CH3)2)2 → Al(N(CH3)2) + CH3N(CH3)CH2CHCH2", "how": "C and N join and leave the same Al", "products_less_the_molecule": {"enthalpy_at_298_K_kJ_per_mol": {"ωB97M-V": 207.6, "PBE0-D3(BJ)": 212.3, "r²SCAN-D4": 230.8, "ωB97M(2)": 204.4, "CCSD(T)": 209.5}, "agreement": "They agree on its sign, and span 26 kJ/mol, or 13% of ωB97M-V's.", "the_same_in_plane_waves": {"rev-vdW-DF2": 194.2, "r²SCAN+rVV10": 231.2, "optB88-vdW": 203.2, "RPBE": 180.5}, "PBE0-D3(BJ)_entropy_at_298_K_and_1_bar_J_per_mol_K": 156}, "saddle": {"notes": "It's the lowest of 24 tries with the learned potential, refined in PBE0-D3(BJ). Only the potential's own saddle, which lies close by, was followed downhill to both sides. In ωB97M-V's enthalpy it lies below the separate products.", "over_the_molecule": {"enthalpy_at_298_K_kJ_per_mol": {"ωB97M-V": 173.7, "PBE0-D3(BJ)": 161.7, "r²SCAN-D4": 157.5, "ωB97M(2)": 173.5, "CCSD(T)": 176.7}, "agreement": "They agree on its sign, and span 19 kJ/mol, or 11% of ωB97M-V's.", "the_same_in_plane_waves": {"rev-vdW-DF2": 149.7, "r²SCAN+rVV10": 154.7, "optB88-vdW": 156.1, "RPBE": 168.3}, "PBE0-D3(BJ)_entropy_at_298_K_and_1_bar_J_per_mol_K": -35}, "in_PBE0-D3(BJ)": {"imaginary_wavenumber_cm⁻¹": 497, "breaking": [{"bond": "Al–C", "length_Å": 2.46, "PBE0_order": 0.09}, {"bond": "Al–N", "length_Å": 1.911, "PBE0_order": 0.57}], "forming": [{"bond": "C–N", "length_Å": 1.907, "PBE0_order": 0.5}], "atoms_Å": "Al 0.000 0.000 0.000; C -1.559 -1.016 0.509; H -1.975 -1.126 1.513; H -2.358 -1.018 -0.230; C -0.426 -1.994 0.174; H -0.461 -2.707 -0.637; C 0.574 -2.090 1.164; H 1.401 -2.771 0.989; H 0.302 -2.015 2.221; C 1.418 1.773 -1.775; H 1.472 1.569 -2.855; H 2.281 1.294 -1.311; H 1.538 2.859 -1.650; N 0.186 1.306 -1.199; C -0.962 1.938 -1.802; H -1.023 1.738 -2.882; H -0.931 3.031 -1.678; H -1.885 1.578 -1.344; C 2.758 -0.608 0.654; H 2.680 -1.112 -0.313; H 3.359 -1.234 1.326; H 3.298 0.333 0.503; N 1.435 -0.388 1.201; C 1.497 0.208 2.520; H 2.107 -0.402 3.197; H 1.938 1.211 2.487; H 0.495 0.287 2.943"}}, "forward_rate_at_300_°C": {"log10_per_s_in_100_Pa_of_N2": {"ωB97M-V": -4.4, "PBE0-D3(BJ)": -3.3, "r²SCAN-D4": -2.9, "ωB97M(2)": -4.4, "CCSD(T)": -4.7}, "in_ωB97M-V": {"at_high_pressure": {"log10_per_s": -4.4, "Arrhenius_energy_kJ_per_mol": 181, "log10_of_the_prefactor_per_s": 12.1}, "log10_of_the_share_of_10_Pa_of_this_reactant_that_this_step_alone_would_split_at_equilibrium": -3.2}}}, {"reaction": "Al(CH2CHCH2)(N(CH3)2)2 → Al(N(CH3)2)2 + CH2CHCH2", "how": "a ligand leaves the metal", "products_less_the_molecule": {"enthalpy_at_298_K_kJ_per_mol": {"ωB97M-V": 296.5, "PBE0-D3(BJ)": 267.2, "r²SCAN-D4": 249.4, "ωB97M(2)": 288.2, "CCSD(T)": 282.9}, "agreement": "They agree on its sign, and span 47 kJ/mol, or 16% of ωB97M-V's.", "the_same_in_plane_waves": {"rev-vdW-DF2": 257.9, "r²SCAN+rVV10": 250.2, "optB88-vdW": 258.4, "RPBE": 225.7}, "PBE0-D3(BJ)_entropy_at_298_K_and_1_bar_J_per_mol_K": 171}, "ceiling_on_the_forward_rate_at_300_°C": {"log10_per_s_in_100_Pa_of_N2": {"ωB97M-V": -8.0, "PBE0-D3(BJ)": -5.4, "r²SCAN-D4": -3.7, "ωB97M(2)": -7.3, "CCSD(T)": -6.8}, "in_ωB97M-V": {"at_high_pressure": {"log10_per_s": -8.0, "Arrhenius_energy_kJ_per_mol": 298, "log10_of_the_prefactor_per_s": 19.1}, "log10_of_the_share_of_10_Pa_of_this_reactant_that_this_step_alone_would_split_at_equilibrium": -6.9}}}, {"reaction": "Al(CH2CHCH2)(N(CH3)2)2 → Al(CH2CHCH2)(N(CH3)2) + N(CH3)2", "how": "a ligand leaves the metal", "products_less_the_molecule": {"enthalpy_at_298_K_kJ_per_mol": {"ωB97M-V": 390.3, "PBE0-D3(BJ)": 354.0, "r²SCAN-D4": 335.3, "ωB97M(2)": 394.0, "CCSD(T)": 394.0}, "agreement": "They agree on its sign, and span 59 kJ/mol, or 15% of ωB97M-V's.", "the_same_in_plane_waves": {"rev-vdW-DF2": 348.4, "r²SCAN+rVV10": 335.1, "optB88-vdW": 353.5, "RPBE": 306.7}, "PBE0-D3(BJ)_entropy_at_298_K_and_1_bar_J_per_mol_K": 180}, "ceiling_on_the_forward_rate_at_300_°C": {"log10_per_s_in_100_Pa_of_N2": {"ωB97M-V": -16.2, "PBE0-D3(BJ)": -12.9, "r²SCAN-D4": -11.2, "ωB97M(2)": -16.5, "CCSD(T)": -16.5}, "in_ωB97M-V": {"at_high_pressure": {"log10_per_s": -16.2, "Arrhenius_energy_kJ_per_mol": 391, "log10_of_the_prefactor_per_s": 19.4}, "log10_of_the_share_of_10_Pa_of_this_reactant_that_this_step_alone_would_split_at_equilibrium": -11.0}}}], "these_channels_together": {"conditions": "10 Pa of the vapour in 100 Pa of N2. In ωB97M-V at 300 °C the fastest is Al(CH2CHCH2)(N(CH3)2)2 → Al(CH2CHCH)(N(CH3)2) + HN(CH3)2, which has the rate of its saddle. It's for single molecules, with no oligomer counted.", "fastest_of_them_at_300_°C": "the same in every method", "log10_of_the_forward_rate_per_s": {"100 °C": {"ωB97M-V": -9.5, "PBE0-D3(BJ)": -7.6, "r²SCAN-D4": -7.4, "ωB97M(2)": -9.7, "CCSD(T)": -9.7}, "200 °C": {"ωB97M-V": -4.8, "PBE0-D3(BJ)": -3.3, "r²SCAN-D4": -3.1, "ωB97M(2)": -4.9, "CCSD(T)": -5.0}, "300 °C": {"ωB97M-V": -1.7, "PBE0-D3(BJ)": -0.5, "r²SCAN-D4": -0.3, "ωB97M(2)": -1.8, "CCSD(T)": -1.8}, "400 °C": {"ωB97M-V": 0.5, "PBE0-D3(BJ)": 1.5, "r²SCAN-D4": 1.7, "ωB97M(2)": 0.4, "CCSD(T)": 0.4}}, "spread_across_methods_in_powers_of_ten": {"100 °C": 2.3, "200 °C": 1.8, "300 °C": 1.5, "400 °C": 1.3}, "°C_at_which_the_forward_rate_reaches_0.01_per_s": {"ωB97M-V": 285, "PBE0-D3(BJ)": 240, "r²SCAN-D4": 235, "ωB97M(2)": 295, "CCSD(T)": 295}, "°C_at_which_Al(CH2CHCH2)(N(CH3)2)2 → Al(CH2CHCH)(N(CH3)2) + HN(CH3)2_alone_would_split_1%_of_10_Pa_of_its_reactant_at_equilibrium": {"ωB97M-V": 250, "PBE0-D3(BJ)": 255, "r²SCAN-D4": 270, "ωB97M(2)": 250, "CCSD(T)": 260}}, "species": [{"species": "Al(CH2CHCH2)(N(CH3)2)2", "spin_in_ωB97M-V": "singlet", "in_PBE0-D3(BJ)": {"ligands": [{"ligand": "CH2CHCH2", "count": 1, "distances_Å": {"Al–C": [1.97]}, "summed_bond_order": 0.76, "intrinsic_charge_e": -0.4}, {"ligand": "N(CH3)2", "count": 2, "distances_Å": {"Al–N": [1.779]}, "summed_bond_order": 0.88, "intrinsic_charge_e": -0.39}], "centre's_charge_e": {"intrinsic": 1.16, "Bader": 2.38}, "dipole_moment_D": 0.99, "highest_filled_level_eV": -5.93, "orbital_gap_eV": 5.62, "zero_point_energy_kJ_per_mol": 616.2, "entropy_at_298_K_J_per_mol_K": 500, "atoms_Å": "Al 0.000 0.000 0.000; C -2.960 -0.577 2.132; H -2.435 -1.141 2.895; H -3.807 0.016 2.452; C -2.586 -0.616 0.855; H -3.161 -0.030 0.139; C -1.413 -1.339 0.301; H -1.664 -1.830 -0.644; H -1.056 -2.107 0.992; C 0.547 2.347 -1.561; H 1.243 2.352 -2.413; H 1.113 2.603 -0.665; H -0.176 3.157 -1.733; N -0.120 1.078 -1.410; C -0.964 0.781 -2.540; H -0.389 0.706 -3.474; H -1.725 1.560 -2.692; H -1.488 -0.167 -2.401; C 2.595 0.804 0.942; H 2.694 1.122 -0.097; H 3.430 0.122 1.156; H 2.733 1.690 1.579; N 1.327 0.161 1.172; C 1.224 -0.362 2.512; H 2.016 -1.095 2.724; H 1.308 0.433 3.267; H 0.263 -0.856 2.668"}}, {"species": "Al(N(CH3)2)2", "spin_in_ωB97M-V": "doublet", "in_PBE0-D3(BJ)": {"ligands": [{"ligand": "N(CH3)2", "count": 2, "distances_Å": {"Al–N": [1.789]}, "summed_bond_order": 0.92, "intrinsic_charge_e": -0.38}], "centre's_charge_e": {"intrinsic": 0.76, "Bader": 1.62}, "atoms_Å": "Al 0.000 0.000 0.000; C -2.365 0.733 1.446; H -3.375 0.369 1.206; H -2.200 1.654 0.884; H -2.362 0.993 2.514; N -1.354 -0.249 1.142; C -1.490 -1.437 1.948; H -0.691 -2.150 1.729; H -1.446 -1.208 3.022; H -2.447 -1.946 1.763; C 0.956 1.771 -2.008; H 1.896 1.406 -1.586; H 0.951 1.518 -3.077; H 0.963 2.867 -1.933; N -0.173 1.197 -1.318; C -1.429 1.620 -1.886; H -1.481 1.390 -2.959; H -1.581 2.704 -1.780; H -2.268 1.117 -1.402"}}, {"species": "CH2CHCH2", "spin_in_ωB97M-V": "doublet", "in_PBE0-D3(BJ)": {"bond_lengths_Å": {"C–H": [1.08, 1.09], "C–C": [1.38]}, "atoms_Å": "C 0.000 0.000 0.000; H -0.491 -0.915 0.302; H 0.839 0.341 0.595; C -0.421 0.713 -1.101; H -1.267 0.323 -1.661; C 0.154 1.884 -1.545; H -0.220 2.401 -2.418; H 1.000 2.319 -1.027"}}, {"species": "Al(CH2CHCH2)(N(CH3)2)", "spin_in_ωB97M-V": "doublet", "in_PBE0-D3(BJ)": {"ligands": [{"ligand": "CH2CHCH2", "count": 1, "distances_Å": {"Al–C": [2.123, 2.123, 2.138]}, "summed_bond_order": 1.39, "intrinsic_charge_e": -0.38}, {"ligand": "N(CH3)2", "count": 1, "distances_Å": {"Al–N": [1.801]}, "summed_bond_order": 0.88, "intrinsic_charge_e": -0.38}], "centre's_charge_e": {"intrinsic": 0.76, "Bader": 1.74}, "atoms_Å": "Al 0.000 0.000 0.000; C -1.398 1.561 -0.338; H -1.852 1.252 -1.277; H -2.097 1.933 0.400; C -0.089 2.104 -0.369; H 0.231 2.676 0.497; C 0.926 1.514 -1.165; H 1.947 1.848 -1.037; H 0.674 1.202 -2.176; C 1.965 -0.633 1.967; H 2.339 -0.026 2.804; H 2.605 -0.432 1.105; H 2.106 -1.688 2.247; N 0.592 -0.320 1.670; C -0.289 -0.593 2.775; H -0.025 0.014 3.653; H -0.255 -1.646 3.091; H -1.324 -0.359 2.513"}}, {"species": "N(CH3)2", "spin_in_ωB97M-V": "doublet", "in_PBE0-D3(BJ)": {"bond_lengths_Å": {"C–H": [1.09, 1.1], "C–N": [1.43]}, "atoms_Å": "C 0.000 0.000 0.000; H 0.303 0.885 -0.580; H 0.842 -0.690 0.051; H -0.813 -0.475 -0.570; N -0.434 0.366 1.310; C -1.540 1.269 1.267; H -2.394 0.826 0.733; H -1.858 1.538 2.274; H -1.280 2.189 0.720"}}, {"species": "Al(CH2CHCH)(N(CH3)2)", "spin_in_ωB97M-V": "singlet", "in_PBE0-D3(BJ)": {"ligands": [{"ligand": "N(CH3)2", "count": 1, "distances_Å": {"Al–N": [1.77]}, "summed_bond_order": 0.93, "intrinsic_charge_e": -0.36}, {"ligand": "CH2CHCH", "count": 1, "distances_Å": {"Al–C": [1.912, 1.959]}, "summed_bond_order": 1.62, "intrinsic_charge_e": -0.73}], "centre's_charge_e": {"intrinsic": 1.09, "Bader": 2.31}, "atoms_Å": "Al 0.000 0.000 0.000; C -1.523 -2.226 -0.871; H -1.099 -3.223 -1.055; H -2.590 -2.362 -0.648; H -1.449 -1.658 -1.802; N -0.838 -1.546 0.200; C -0.910 -2.260 1.451; H -0.458 -3.258 1.374; H -1.949 -2.397 1.780; H -0.382 -1.717 2.238; C 1.011 1.284 0.992; H 1.463 1.631 1.912; C 1.096 1.974 -0.165; H 1.621 2.927 -0.266; C 0.406 1.344 -1.367; H -0.386 1.974 -1.777; H 1.100 1.114 -2.180"}}, {"species": "HN(CH3)2", "spin_in_ωB97M-V": "singlet", "in_PBE0-D3(BJ)": {"bond_lengths_Å": {"C–H": [1.09, 1.1], "C–N": [1.45], "N–H": [1.01]}, "atoms_Å": "C 0.000 0.000 0.000; H -0.868 -0.658 0.091; H -0.229 0.743 -0.765; H 0.844 -0.614 -0.354; N 0.241 0.653 1.266; H 0.952 1.363 1.157; C 0.626 -0.271 2.308; H 1.496 -0.897 2.051; H -0.209 -0.944 2.522; H 0.853 0.274 3.225"}}, {"species": "Al(N(CH3)2)", "spin_in_ωB97M-V": "singlet", "in_PBE0-D3(BJ)": {"ligands": [{"ligand": "N(CH3)2", "count": 1, "distances_Å": {"Al–N": [1.804]}, "summed_bond_order": 0.97, "intrinsic_charge_e": -0.4}], "centre's_charge_e": {"intrinsic": 0.4, "Bader": 0.82}, "atoms_Å": "Al 0.000 0.000 0.000; C -0.266 -2.229 -1.780; H -0.390 -2.722 -0.809; H 0.579 -2.713 -2.288; H -1.168 -2.440 -2.371; N -0.053 -0.814 -1.609; C 0.113 -0.119 -2.860; H -0.770 -0.219 -3.506; H 0.274 0.951 -2.689; H 0.977 -0.494 -3.426"}}, {"species": "CH3N(CH3)CH2CHCH2", "spin_in_ωB97M-V": "singlet", "in_PBE0-D3(BJ)": {"bond_lengths_Å": {"C–H": [1.08, 1.09, 1.1, 1.11], "C–C": [1.32, 1.49], "C–N": [1.44, 1.45]}, "atoms_Å": "C 0.000 0.000 0.000; H 0.914 -0.580 0.083; H -0.732 -0.118 0.790; C -0.204 0.820 -1.020; H -1.131 1.382 -1.090; C 0.775 1.063 -2.121; H 1.125 2.099 -2.055; H 1.661 0.416 -1.980; N 0.184 0.893 -3.434; C 1.057 1.392 -4.469; H 1.279 2.446 -4.294; H 2.015 0.843 -4.521; H 0.567 1.304 -5.440; C -0.183 -0.482 -3.684; H -0.689 -0.558 -4.647; H -0.863 -0.835 -2.909; H 0.693 -1.155 -3.701"}}, {"species": "AlH(CH2CHCH2)(N(CH3)2)", "spin_in_ωB97M-V": "singlet", "in_PBE0-D3(BJ)": {"ligands": [{"ligand": "CH2CHCH2", "count": 1, "distances_Å": {"Al–C": [1.968]}, "summed_bond_order": 0.73, "intrinsic_charge_e": -0.37}, {"ligand": "N(CH3)2", "count": 1, "distances_Å": {"Al–N": [1.775]}, "summed_bond_order": 0.92, "intrinsic_charge_e": -0.37}, {"ligand": "H", "count": 1, "distances_Å": {"Al–H": [1.58]}, "summed_bond_order": 0.92, "intrinsic_charge_e": -0.23}], "centre's_charge_e": {"intrinsic": 0.97, "Bader": 2.3}, "atoms_Å": "Al 0.000 0.000 0.000; C -0.855 -2.643 1.322; H -1.480 -2.870 2.176; H 0.193 -2.918 1.388; C -1.364 -2.076 0.222; H -2.423 -1.823 0.228; C -0.592 -1.614 -0.957; H 0.267 -2.251 -1.175; H -1.200 -1.482 -1.848; C -0.727 2.605 0.842; H -0.655 3.514 0.229; H -1.501 2.786 1.602; H 0.225 2.477 1.362; N -1.029 1.446 0.039; C -2.278 1.578 -0.665; H -2.275 2.448 -1.337; H -3.124 1.708 0.025; H -2.480 0.694 -1.273; H 1.345 0.011 0.830"}}, {"species": "CH3NCH2", "spin_in_ωB97M-V": "singlet", "in_PBE0-D3(BJ)": {"bond_lengths_Å": {"C–H": [1.09, 1.1], "C–N": [1.26, 1.44]}, "atoms_Å": "C 0.000 0.000 0.000; H 0.490 0.944 -0.275; H -1.029 0.052 0.350; N 0.572 -1.117 -0.072; C 1.933 -1.149 -0.540; H 2.561 -1.608 0.227; H 1.991 -1.792 -1.421; H 2.336 -0.158 -0.790"}}], "relaxed_again_in_plane_waves": {"method": "From the same search, relaxed in rev-vdW-DF2 with the spin held, and with vibrations by finite differences. Its entropy is harmonic, at 1 bar, with softer modes raised to 50 cm⁻¹.", "species": [{"species": "Al(CH2CHCH2)(N(CH3)2)2", "in_rev-vdW-DF2": {"spin": "singlet", "entropy_at_298_K_J_per_mol_K": 514, "wavenumbers_cm⁻¹_(imaginary_as_negative)": "21 43 57 69 111 119 150 168 180 222 233 245 246 267 285 302 350 371 402 503 617 647 697 719 856 915 975 983 985 1010 1055 1057 1059 1082 1082 1128 1129 1154 1162 1174 1262 1269 1288 1384 1396 1400 1414 1420 1424 1425 1428 1430 1441 1454 1455 1473 1473 1625 2854 2855 2859 2863 2878 2879 2890 2890 2937 2986 2995 3001 3005 3014 3017 3039 3128"}}]}, "notes_on_the_results": {"doubts": ["The DFT code warned of CH2CHCH2 in CCSD(T) (reference not lowest), so that method's value is less sure."]}, "run_times": ["search over shapes, conformers and spins, with the learned potential OrbMol-v2 (27 atoms): 169 s on 16 vCPUs (AMD EPYC).", "rev-vdW-DF2 relaxations and vibrations in plane waves, in the DFT code (27 atoms): 2,690 s on 8 vCPUs (AMD EPYC).", "single points in four functionals in plane waves, in the DFT code, in which at least one calculation stopped for want of memory, 5 runs (27 atoms): 55 to 121 s each on 8 vCPUs (AMD EPYC).", "single points in four functionals in plane waves, in the DFT code, 5 runs (27 atoms): 91 to 139 s each on 16 vCPUs (AMD EPYC).", "PBE0-D3(BJ) relaxations and vibrations, in the DFT code, 6 runs (17 to 27 atoms): 58 to 327 s each on 8 vCPUs (AMD EPYC).", "single points in four functionals, with PBE0's charges and bond orders, in the DFT code, 9 runs (17 to 27 atoms): 35 to 191 s each on 8 vCPUs (AMD EPYC).", "survey of the ways to fall apart, with the learned potential OrbMol-v2 (27 atoms): 82 s on 16 vCPUs (AMD EPYC).", "CCSD(T) in a triple-zeta basis, and MP2 in a quadruple-zeta one, in the DFT code, 4 runs (27 atoms): 25 to 30 s each on one H200.", "search over shapes, conformers and spins, with the learned potential OrbMol-v2, 10 runs (8 to 19 atoms): 13 to 125 s each on 4 vCPUs (AMD EPYC, Intel Xeon).", "CCSD(T) in a triple-zeta basis, and MP2 in a quadruple-zeta one, in the DFT code, 5 runs (17 to 19 atoms): 51 to 1,094 s each on 16 vCPUs (AMD EPYC).", "single points in four functionals in plane waves, in the DFT code, 10 runs (8 to 19 atoms): 61 to 319 s each on 8 vCPUs (AMD EPYC).", "PBE0-D3(BJ) relaxations and vibrations, in the DFT code, 5 runs (8 to 10 atoms): 13 to 49 s each on 4 vCPUs (AMD EPYC).", "single points in four functionals, with PBE0's charges and bond orders, in the DFT code, 5 runs (8 to 10 atoms): 17 to 70 s each on 4 vCPUs (AMD EPYC).", "CCSD(T) in a triple-zeta basis, and MP2 in a quadruple-zeta one, in the DFT code, 6 runs (8 to 10 atoms): 8 to 25 s each on 8 vCPUs (AMD EPYC).", "search for a saddle point, with the learned potential OrbMol-v2, 6 runs (27 atoms): 278 to 695 s each on 16 vCPUs (AMD EPYC, Intel Xeon).", "PBE0-D3(BJ) saddle search and vibrations, in the DFT code, 3 runs (27 atoms): 187 to 547 s each on 8 vCPUs (AMD EPYC)."]}